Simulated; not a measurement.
{"material": "amorphous SiO₂/largely crystalline HfO₂ with an oxide layer of 75% Lu and 25% Sc", "family": "dipole layers between amorphous silica and largely crystalline hafnia", "design": {"dopant": "Sc", "codopant": "Lu", "share": 75}, "added_cations_1e14_per_cm2": {"Lu": 5.44, "Sc": 1.81}, "method": "Learned potentials made this structure. NEP89 quenched the two films, and PET-MAD relaxed them, and then, with every mass set to 25 u, melted the middle of the stack at 5000 K, held it at 3200 K for 4.5 ps, cooled it to 1400 K in 9 ps and then to 100 K, and relaxed it. r²SCAN at 500 eV (PAW, Γ point, dipole correction) then relaxed it for up to 12 steps, towards 0.12 eV/Å. Atoms tagged 0 stayed where the potentials put them, and those tagged 2 moved as one body. The undoped stacks' and crystalline oxides' values were calculated beforehand in the DFT code, with the same PAW files. A threshold shift is the vacuum step of a blank, which is the same stack with a layer of HfO₂, less this stack's.", "check_against_measurements": "This method missed its check: for six elements, differences between mean shifts were 0.32 V off, where 0.25 was allowed and predicting no change gives 0.44. That supports a large change's direction, and not its size. The other quantities are unchecked. No measured shift was compared for Lu. Measured with Sc alone, in other stacks: −0.05 V for a whole film of its oxide, with fixed charge taken out (Adachi et al., ECS Transactions 11(4), 157, 2007).", "limits": "There is no silicon channel, gate metal or fixed charge, and the layer was put at the interface by hand. The potentials have no explicit long-range electrostatics. PET-MAD's energies favour large dipoles more than r²SCAN's do, so it probably exaggerates differences between layers. The slab's free faces can set its gap. The melt's height is fixed by an assumed volume for each oxide, which the added thickness mostly repeats.", "note": "This is one small glass. Its step scatters from glass to glass by 0.6 to 1.2 V, depending on the layer, so only the mean of many is a prediction. A state's shares are as the DFT code divides it among the atoms, and another division would give other shares.", "zero_of_the_shifts": "The blank only adds HfO₂ to HfO₂, which should shift nothing, yet its vacuum step lies 0.26 ± 0.05 V from that of the stack with no layer, for an unknown cause. So the zero of these shifts is unsure by about that much, and those from the blank were mostly more negative than the measured ones. This layer's mean shift is negative from the blank and positive from the stack with no layer, so the calculation doesn't show which way it moves a threshold.", "threshold_shift_of_all_cells_V": {"mean": -0.256, "standard_error": 0.078, "cells": 124, "mean_from_the_stack_with_no_layer": 0.012}, "r2SCAN": {"vacuum_step_hafnia_less_silica_eV": 0.231, "slab_gap_eV": 3.472, "highest_filled_state_shares": {"O": 0.94, "Si": 0.0, "Hf": 0.06, "Lu": 0.0, "Sc": 0.0}, "lowest_empty_state_shares": {"O": 0.53, "Si": 0.13, "Hf": 0.04, "Lu": 0.08, "Sc": 0.22}, "threshold_shift_V": -1.816, "largest_force_left_eV_per_angstrom": 0.109, "dopants": {"Lu": {"effective_coordination_number": 5.24, "oxygen_bond_angstrom": 2.181, "share_of_its_oxygens_on_Si": 0.38, "share_of_its_oxygens_on_Hf": 0.67}, "Sc": {"effective_coordination_number": 4.68, "oxygen_bond_angstrom": 2.065, "share_of_its_oxygens_on_Si": 0.7, "share_of_its_oxygens_on_Hf": 0.5}}, "Si_O_Si_bridges": 41, "oxygens_on_one_Si": 13, "O_O_bonds": 0}, "structure_from_the_learned_potentials": {"cell_angstrom": [10.5, 10.5, 29.0], "elements": "O O Si O O O O Si O O O Si O O O Si O Si Si O O O O O O O Si O Si Si O O O Si O O Si O Si O Si O O O O Si O O Si O Si O O O O Si O O Si O O Si Si O O Si Si O Si Si O O O Hf O Hf O Hf Hf Hf Hf Hf O O O O O Hf O O O O O O O Hf O Hf O Hf O Hf O O Hf O Hf O Hf O O O Hf O O O O Hf O O O O O Hf O Hf Hf O O O Hf O Hf O O O O Hf O Hf O O O O O O Lu O O O Lu Lu O O O Lu Lu O Sc O Lu O Sc O", "tags": "01110110011110011111010011011001010100000110011000001100011110110000110111122212122222121112121122212221112212111122212212121121121111112222212111111111111111111111", "positions_angstrom": [[8.967, 6.445, 8.237], [0.069, 2.953, 12.014], [5.704, 5.735, 13.554], [5.129, 6.714, 9.878], [9.405, 0.626, 8.123], [7.915, 3.157, 11.76], [9.38, 4.726, 10.341], [9.169, 3.607, 6.368], [5.308, 5.463, 5.409], [6.942, 10.448, 12.903], [9.225, 5.193, 12.874], [9.304, 4.033, 11.788], [6.454, 6.64, 12.365], [7.286, 8.563, 8.001], [1.901, 3.538, 7.65], [1.685, 2.86, 11.736], [8.386, 10.491, 10.697], [2.077, 4.416, 9.019], [9.503, 10.384, 9.531], [2.642, 9.624, 9.733], [4.008, 9.13, 7.49], [3.685, 4.683, 9.14], [6.119, 5.39, 7.842], [0.86, 5.498, 8.91], [6.369, 8.859, 11.1], [6.626, 2.229, 13.785], [3.455, 10.267, 8.485], [7.348, 4.475, 20.222], [1.716, 0.069, 10.65], [6.698, 5.622, 6.29], [3.082, 10.198, 5.328], [0.353, 0.578, 10.032], [2.336, 0.606, 7.661], [7.68, 9.517, 11.832], [7.866, 4.524, 5.943], [2.012, 8.882, 14.282], [9.377, 0.523, 6.496], [7.292, 7.122, 5.934], [1.704, 3.716, 6.047], [3.676, 7.601, 5.194], [1.979, 0.696, 6.066], [1.387, 10.018, 12.091], [6.819, 5.816, 14.754], [3.804, 6.419, 7.374], [4.608, 0.813, 9.008], [0.35, 5.499, 16.094], [5.494, 2.33, 11.138], [8.884, 2.026, 6.044], [8.414, 7.812, 8.911], [9.402, 3.874, 7.953], [4.685, 5.792, 8.565], [0.396, 0.261, 5.919], [1.885, 3.892, 10.539], [2.483, 2.663, 13.106], [2.661, 4.949, 5.484], [9.754, 5.168, 8.858], [0.123, 4.007, 5.686], [9.024, 0.618, 14.365], [7.453, 0.855, 14.12], [5.614, 4.306, 12.786], [7.766, 7.083, 10.199], [7.172, 8.71, 6.367], [6.422, 2.999, 12.346], [4.371, 0.048, 11.758], [8.358, 9.813, 5.998], [4.127, 9.036, 5.873], [3.829, 6.07, 5.791], [2.122, 2.226, 5.491], [6.308, 7.265, 10.856], [4.508, 1.153, 10.66], [5.762, 9.239, 5.701], [9.649, 8.787, 9.253], [0.168, 9.566, 20.106], [7.359, 3.306, 18.623], [2.157, 4.182, 18.284], [3.805, 9.402, 22.271], [0.304, 5.52, 23.751], [2.052, 1.565, 23.374], [1.99, 10.064, 16.186], [7.301, 4.158, 22.281], [5.57, 5.966, 19.713], [2.054, 6.817, 23.379], [9.044, 5.568, 21.799], [7.306, 7.965, 23.806], [9.041, 0.317, 21.788], [0.303, 7.963, 23.802], [0.082, 9.247, 16.02], [0.303, 4.154, 22.276], [7.277, 9.833, 20.139], [3.651, 6.878, 19.359], [7.229, 6.961, 20.116], [5.556, 8.287, 21.99], [5.636, 4.6, 18.23], [2.052, 5.567, 21.796], [0.189, 4.402, 19.962], [0.111, 8.435, 18.344], [7.301, 2.712, 23.804], [7.303, 9.403, 22.271], [9.05, 3.041, 21.987], [8.89, 6.028, 19.701], [9.052, 8.287, 21.987], [0.302, 9.402, 22.273], [7.298, 0.27, 23.745], [8.326, 5.032, 17.925], [7.534, 6.64, 16.777], [0.184, 3.91, 16.519], [9.049, 1.567, 23.373], [5.551, 3.041, 21.99], [4.224, 8.486, 18.206], [5.554, 5.569, 21.798], [2.015, 9.335, 18.151], [3.431, 8.356, 16.425], [0.399, 2.946, 18.372], [1.528, 5.251, 14.963], [3.805, 0.268, 23.744], [2.055, 3.038, 21.984], [0.303, 2.711, 23.797], [8.997, 0.606, 19.729], [5.55, 0.318, 21.786], [3.804, 7.962, 23.802], [5.851, 7.233, 17.809], [2.053, 8.288, 21.987], [0.345, 6.949, 19.741], [5.555, 6.816, 23.384], [1.572, 1.482, 17.363], [4.021, 3.343, 18.389], [5.551, 1.563, 23.374], [9.221, 10.024, 18.062], [3.838, 4.504, 20.179], [0.295, 0.27, 23.744], [5.669, 0.554, 19.69], [7.334, 1.823, 20.039], [1.965, 5.657, 19.662], [9.005, 2.251, 18.131], [5.828, 2.127, 18.083], [0.327, 1.64, 19.876], [7.3, 5.521, 23.761], [9.052, 6.818, 23.383], [3.8, 2.71, 23.804], [3.803, 4.154, 22.278], [2.05, 0.315, 21.791], [6.944, 0.442, 15.593], [3.803, 5.52, 23.753], [4.004, 9.599, 20.067], [3.805, 1.724, 19.529], [9.455, 6.114, 15.501], [5.171, 1.181, 16.343], [3.702, 0.267, 15.29], [8.855, 7.45, 18.059], [0.992, 6.586, 17.166], [2.731, 7.03, 15.007], [3.002, 0.31, 13.365], [8.795, 8.599, 12.632], [7.89, 8.157, 15.497], [4.296, 6.299, 13.94], [1.891, 2.93, 15.382], [0.058, 9.754, 13.769], [5.307, 10.147, 17.857], [8.467, 6.733, 13.822], [1.264, 0.886, 14.679], [2.081, 0.409, 19.645], [3.799, 2.933, 16.379], [8.609, 9.85, 16.225], [2.564, 1.535, 10.822]]}, "structure_after_r2SCAN": {"cell_angstrom": [10.5, 10.5, 29.0], "elements": "O O Si O O O O Si O O O Si O O O Si O Si Si O O O O O O O Si O Si Si O O O Si O O Si O Si O Si O O O O Si O O Si O Si O O O O Si O O Si O O Si Si O O Si Si O Si Si O O O Hf O Hf O Hf Hf Hf Hf Hf O O O O O Hf O O O O O O O Hf O Hf O Hf O Hf O O Hf O Hf O Hf O O O Hf O O O O Hf O O O O O Hf O Hf Hf O O O Hf O Hf O O O O Hf O Hf O O O O O O Lu O O O Lu Lu O O O Lu Lu O Sc O Lu O Sc O", "tags": "01110110011110011111010011011001010100000110011000001100011110110000110111122212122222121112121122212221112212111122212212121121121111112222212111111111111111111111", "positions_angstrom": [[8.967, 6.445, 8.237], [-0.027, 3.021, 11.995], [5.484, 5.775, 13.505], [5.101, 6.741, 9.844], [9.405, 0.626, 8.123], [7.791, 3.25, 11.699], [9.346, 4.773, 10.334], [9.169, 3.607, 6.368], [5.308, 5.463, 5.409], [6.823, 10.586, 12.809], [9.078, 5.264, 12.857], [9.195, 4.099, 11.787], [6.298, 6.7, 12.358], [7.286, 8.563, 8.001], [1.901, 3.538, 7.65], [1.587, 2.876, 11.734], [8.332, 10.496, 10.66], [2.072, 4.413, 9.028], [9.482, 10.386, 9.532], [2.606, 9.618, 9.704], [4.008, 9.13, 7.49], [3.68, 4.682, 9.133], [6.119, 5.39, 7.842], [0.86, 5.498, 8.91], [6.27, 8.91, 11.054], [6.535, 2.344, 13.753], [3.455, 10.267, 8.485], [7.054, 4.376, 20.211], [1.689, 0.078, 10.622], [6.698, 5.622, 6.29], [3.082, 10.198, 5.328], [0.322, 0.606, 10.02], [2.336, 0.606, 7.661], [7.558, 9.584, 11.806], [7.866, 4.524, 5.943], [1.796, 8.822, 14.233], [9.377, 0.523, 6.496], [7.292, 7.122, 5.934], [1.704, 3.716, 6.047], [3.676, 7.601, 5.194], [1.979, 0.696, 6.066], [1.298, 10.013, 12.039], [6.559, 5.8, 14.731], [3.804, 6.419, 7.374], [4.608, 0.813, 9.008], [0.072, 5.412, 16.045], [5.384, 2.363, 11.123], [8.884, 2.026, 6.044], [8.414, 7.812, 8.911], [9.402, 3.874, 7.953], [4.685, 5.792, 8.565], [0.396, 0.261, 5.919], [1.86, 3.9, 10.544], [2.37, 2.59, 13.087], [2.661, 4.949, 5.484], [9.754, 5.168, 8.858], [0.123, 4.007, 5.686], [8.866, 0.66, 14.334], [7.309, 0.944, 14.079], [5.434, 4.363, 12.7], [7.725, 7.133, 10.207], [7.172, 8.71, 6.367], [6.303, 3.078, 12.304], [4.255, 0.073, 11.756], [8.358, 9.813, 5.998], [4.127, 9.036, 5.873], [3.829, 6.07, 5.791], [2.122, 2.226, 5.491], [6.253, 7.312, 10.844], [4.395, 1.188, 10.661], [5.762, 9.239, 5.701], [9.649, 8.789, 9.248], [-0.148, 9.448, 20.088], [7.058, 3.209, 18.62], [1.859, 4.086, 18.262], [3.499, 9.291, 22.261], [-0.002, 5.41, 23.741], [1.746, 1.454, 23.365], [1.727, 10.002, 16.181], [6.995, 4.047, 22.271], [5.269, 5.86, 19.706], [1.748, 6.707, 23.369], [8.738, 5.457, 21.79], [7.0, 7.855, 23.796], [8.735, 0.206, 21.778], [-0.003, 7.853, 23.792], [-0.175, 9.216, 15.901], [-0.003, 4.044, 22.267], [6.98, 9.728, 20.106], [3.341, 6.771, 19.346], [6.928, 6.855, 20.089], [5.25, 8.177, 21.98], [5.324, 4.496, 18.22], [1.746, 5.456, 21.786], [-0.113, 4.296, 19.944], [-0.172, 8.334, 18.337], [6.995, 2.602, 23.794], [6.997, 9.293, 22.262], [8.744, 2.931, 21.978], [8.59, 5.929, 19.7], [8.746, 8.177, 21.977], [-0.004, 9.292, 22.263], [6.992, 0.16, 23.736], [7.994, 4.956, 17.91], [7.247, 6.576, 16.791], [-0.104, 3.838, 16.503], [8.743, 1.456, 23.364], [5.246, 2.93, 21.98], [3.927, 8.382, 18.201], [5.249, 5.459, 21.788], [1.709, 9.255, 18.125], [3.128, 8.256, 16.423], [0.094, 2.859, 18.362], [1.238, 5.14, 14.894], [3.499, 0.157, 23.734], [1.749, 2.927, 21.975], [-0.002, 2.6, 23.787], [8.697, 0.501, 19.71], [5.244, 0.207, 21.776], [3.498, 7.852, 23.792], [5.551, 7.134, 17.814], [1.748, 8.177, 21.977], [0.078, 6.83, 19.686], [5.249, 6.706, 23.374], [1.279, 1.397, 17.296], [3.718, 3.231, 18.384], [5.245, 1.453, 23.364], [8.954, 9.938, 18.014], [3.539, 4.392, 20.166], [-0.011, 0.159, 23.734], [5.379, 0.443, 19.693], [7.043, 1.726, 20.036], [1.686, 5.536, 19.675], [8.705, 2.165, 18.116], [5.524, 2.02, 18.113], [0.035, 1.537, 19.842], [6.994, 5.41, 23.752], [8.746, 6.707, 23.373], [3.494, 2.599, 23.794], [3.497, 4.044, 22.268], [1.744, 0.204, 21.782], [6.735, 0.466, 15.507], [3.497, 5.409, 23.743], [3.701, 9.488, 20.051], [3.49, 1.621, 19.523], [9.161, 6.03, 15.504], [4.944, 1.079, 16.355], [3.489, 0.128, 15.329], [8.572, 7.367, 18.062], [0.741, 6.538, 17.045], [2.437, 6.952, 14.979], [2.876, 0.192, 13.388], [8.614, 8.651, 12.646], [7.613, 8.117, 15.507], [4.059, 6.333, 13.858], [1.642, 2.845, 15.391], [-0.115, 9.765, 13.706], [5.013, 10.038, 17.844], [8.229, 6.752, 13.868], [1.1, 0.838, 14.606], [1.787, 0.305, 19.642], [3.547, 2.82, 16.363], [8.38, 9.817, 16.165], [2.528, 1.552, 10.743]]}, "run_times": ["melt and quench of 2 cells with the learned potential PET-MAD, 64 runs (164 atoms): 2,024 to 5,140 s each on 4 vCPUs (AMD EPYC, Intel Xeon).", "r²SCAN relaxation, 128 runs (164 atoms): 130 to 1,020 s each on 16 vCPUs (AMD EPYC, Intel Xeon).", "HSE06 single point, 4 runs (164 atoms): 425 to 596 s each on 16 vCPUs (AMD EPYC)."]}